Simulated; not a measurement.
{"material": "amorphous Al₅₃La₄₇ oxide", "family": "amorphous high-κ oxides", "design": {"base": "Al", "second": "La", "second_percent": 47, "third": null, "third_percent": 0, "fourth": null, "fourth_percent": 0, "nitrogen": 0}, "nominal_atomic_percent": {"Al": 21.2, "La": 18.8, "O": 60.0}, "method": "One cell of this glass, which learned potentials quenched from the melt and DFT then relaxed. One cell's values scatter about the glass's. Springs kept the hot anions from pairing. So fast a quench leaves more disorder than a real glass has, and the composition may really crystallise or unmix. VASP then calculated the cells in r²SCAN+rVV10 at one k-point, without spin. A cell counts as relaxed if no force is over 0.15 eV/Å. A learned potential proposes how the ions follow a strain or a field, and directions in which it slides are pinned. That can leave one cell's modulus a fifth too high. The moduli are Voigt's averages, an upper bound. Neighbours are counted within 1.32 times the cation's usual distance to its three nearest anions, and their means are over the cations. The mean bond length averages each kind of bond's median. The formation energy is from the elements' crystals and molecules, whose runs had their own cutoff and k-meshes, with no correction. The electrons' responses are plain r²SCAN's. The spectrum is of independent electrons on a finer mesh, with the empty bands raised by HSE06's shift. Tauc's line is fitted where α is 30,000 to 200,000 per cm, and no gap is given where it ends well below the cells' lowest transitions. The index is at 633 nm, from ε∞ in a finite field, with that spectrum's dispersion.", "check_against_measurements": {"summary": "Against measurements on dense films and bulk glasses of oxides and oxynitrides, this method's mean error, and its root-mean-square error in a change, were: density 1% low and 5% (45 cases); Young's modulus 18% low and 21% (29 cases); index 1% high and 3% (34 cases); dielectric constant κ 3% low and 37% (76 cases); Tauc gap 13% low and 23% (31 cases, and 1 with no value). Over amorphous materials of all sorts, they were 1% high and 2% for 50 bond lengths, and 1% high and 13% for 53 coordination numbers. No formation energy or thermal conductivity was compared.", "properties": {"density": {"bar": "met", "least_change_taken_as_resolved": "12%"}, "Young's modulus": {"bar": "missed, with an error in a change of 21% (23% among films), against a bar of 11% and 64% for predicting no change", "least_change_taken_as_resolved": "26%"}, "refractive index": {"bar": "missed, with an error in a change of 4.1% among films, against a bar of 3.5% and 19% for predicting no change", "least_change_taken_as_resolved": "7%"}, "dielectric constant κ": {"bar": "missed, with an error in a change of 37% (45% among films), against a bar of 15% and 90% for predicting no change", "least_change_taken_as_resolved": "57%"}, "Tauc gap": {"bar": "missed, with an error in a change of 23%, against a bar of 9% and 39% for predicting no change", "least_change_taken_as_resolved": "26%"}, "mean bond length": {"bar": "missed, with an error in a change of 2.7% among films, against a bar of 2% and 22% for predicting no change", "least_change_taken_as_resolved": "4%"}, "mean coordination number": {"bar": "missed, with an error in a change of 13% (15% among films), against a bar of 10% and 69% for predicting no change", "least_change_taken_as_resolved": "17%"}}}, "atoms_in_the_cell": {"Al": 21, "La": 19, "O": 60}, "density_g_per_cm3": 4.731, "youngs_modulus_gpa": 81.687, "mean_coordination": 5.3, "mean_bond_length_angstrom": 2.201, "formation_energy_ev_per_atom": -3.477, "static_dielectric_constant": 15.216, "refractive_index": 1.854, "tauc_gap_ev": 5.843, "bulk_modulus_gpa": 85.551, "shear_modulus_gpa": 30.461, "electronic_dielectric_constant": 3.358, "hse06_gap_between_levels_at_gamma_ev": 5.149, "failures": [], "structure_from_the_learned_potential": {"cubic_cell_side_angstrom": 11.358, "positions_angstrom": {"Al": [[10.986, 1.802, 10.42], [8.891, 6.918, 2.427], [6.13, 3.041, 1.803], [2.553, 9.289, 8.548], [7.814, 10.274, 10.465], [11.286, 0.212, 4.4], [1.989, 10.449, 2.864], [10.624, 8.846, 3.986], [6.379, 1.087, 4.165], [5.803, 5.607, 9.003], [4.01, 4.059, 10.855], [5.773, 1.305, 11.221], [8.776, 1.076, 8.631], [1.217, 3.699, 10.119], [10.1, 7.659, 6.796], [2.51, 8.03, 3.856], [3.304, 5.423, 2.222], [11.278, 10.624, 7.398], [6.738, 7.369, 0.099], [6.563, 5.382, 3.341], [0.845, 6.775, 9.29]], "La": [[5.662, 9.381, 8.393], [5.542, 2.646, 7.615], [9.072, 3.429, 4.104], [8.998, 4.035, 0.505], [3.047, 5.862, 7.226], [6.683, 6.62, 6.117], [0.509, 5.559, 4.448], [8.561, 0.33, 1.98], [8.18, 10.835, 6.106], [9.258, 7.294, 9.795], [4.986, 10.171, 1.807], [9.065, 4.303, 7.807], [0.783, 2.418, 6.643], [0.847, 2.179, 2.068], [11.311, 9.585, 0.702], [3.457, 11.163, 5.601], [3.144, 7.754, 0.048], [3.734, 3.388, 4.616], [2.812, 0.561, 10.372]], "O": [[0.524, 0.621, 11.333], [0.808, 11.205, 5.923], [5.282, 7.033, 8.08], [4.818, 5.173, 3.102], [0.263, 11.204, 2.648], [6.535, 5.958, 10.496], [5.704, 0.812, 5.754], [6.803, 9.099, 6.446], [4.429, 4.523, 9.204], [0.206, 7.608, 10.702], [8.348, 6.943, 0.736], [1.457, 5.158, 9.286], [10.468, 7.506, 5.102], [11.248, 1.962, 4.393], [10.072, 9.363, 7.18], [5.202, 1.336, 9.527], [7.268, 4.312, 2.148], [2.639, 2.97, 10.802], [7.249, 8.608, 10.197], [3.142, 1.911, 6.531], [3.616, 9.516, 7.198], [5.224, 3.158, 0.33], [9.87, 5.425, 2.715], [7.195, 4.697, 4.858], [6.617, 11.009, 0.103], [4.663, 4.668, 6.226], [2.623, 7.038, 2.409], [0.62, 2.391, 9.053], [7.369, 6.939, 3.368], [10.184, 0.64, 7.638], [2.538, 0.667, 3.513], [8.112, 1.332, 4.336], [11.344, 3.347, 11.355], [5.303, 8.049, 0.799], [8.644, 6.804, 7.349], [3.499, 5.427, 0.476], [9.809, 2.326, 2.012], [1.837, 4.314, 5.856], [9.893, 8.396, 2.473], [4.289, 0.67, 0.687], [2.347, 7.605, 8.956], [6.566, 10.987, 3.194], [2.338, 6.978, 5.209], [5.53, 2.332, 3.284], [6.855, 4.743, 7.912], [2.336, 9.867, 1.197], [7.9, 2.139, 7.568], [10.413, 4.218, 5.887], [9.303, 10.277, 11.34], [3.639, 9.698, 9.907], [9.293, 1.881, 10.089], [11.151, 6.896, 7.946], [9.521, 5.127, 9.883], [2.163, 4.233, 2.907], [1.006, 9.002, 3.618], [1.177, 10.35, 8.595], [7.833, 10.94, 8.828], [7.205, 1.919, 0.943], [3.451, 9.517, 3.702], [9.923, 10.408, 4.486]]}}, "structure_relaxed_by_dft": {"cubic_cell_side_angstrom": 11.35, "positions_angstrom": {"Al": [[10.972, 1.805, 10.405], [8.894, 6.917, 2.435], [6.122, 3.036, 1.79], [2.555, 9.294, 8.544], [7.803, 10.249, 10.461], [11.274, 0.231, 4.39], [1.985, 10.446, 2.863], [10.612, 8.85, 3.987], [6.378, 1.091, 4.152], [5.797, 5.588, 9.005], [4.0, 4.057, 10.846], [5.766, 1.294, 11.207], [8.762, 1.065, 8.628], [1.212, 3.709, 10.118], [10.106, 7.648, 6.789], [2.501, 8.034, 3.868], [3.295, 5.424, 2.224], [11.27, 10.619, 7.39], [6.73, 7.336, 0.108], [6.557, 5.376, 3.336], [0.86, 6.781, 9.279]], "La": [[5.656, 9.361, 8.405], [5.529, 2.636, 7.603], [9.071, 3.426, 4.099], [8.999, 4.043, 0.507], [3.053, 5.862, 7.225], [6.696, 6.613, 6.111], [0.513, 5.553, 4.45], [8.571, 0.319, 1.987], [8.166, 10.832, 6.1], [9.263, 7.297, 9.784], [4.981, 10.165, 1.802], [9.056, 4.273, 7.795], [0.789, 2.416, 6.633], [0.868, 2.179, 2.05], [11.309, 9.583, 0.697], [3.465, 11.168, 5.592], [3.126, 7.749, 0.053], [3.729, 3.386, 4.61], [2.818, 0.576, 10.345]], "O": [[0.524, 0.621, 11.312], [0.805, 11.209, 5.914], [5.281, 7.019, 8.084], [4.81, 5.176, 3.102], [0.257, 11.203, 2.64], [6.51, 5.92, 10.512], [5.693, 0.818, 5.739], [6.798, 9.09, 6.452], [4.417, 4.502, 9.188], [0.219, 7.623, 10.687], [8.344, 6.916, 0.742], [1.481, 5.169, 9.295], [10.45, 7.498, 5.088], [11.249, 1.983, 4.382], [10.069, 9.354, 7.173], [5.179, 1.321, 9.509], [7.257, 4.308, 2.145], [2.622, 2.971, 10.824], [7.245, 8.578, 10.2], [3.141, 1.91, 6.557], [3.614, 9.54, 7.194], [5.216, 3.149, 0.318], [9.868, 5.42, 2.722], [7.202, 4.693, 4.851], [6.598, 10.987, 0.089], [4.664, 4.669, 6.209], [2.597, 7.027, 2.428], [0.614, 2.41, 9.04], [7.368, 6.934, 3.378], [10.173, 0.639, 7.632], [2.527, 0.679, 3.505], [8.109, 1.34, 4.325], [11.332, 3.345, 11.348], [5.297, 8.036, 0.8], [8.654, 6.79, 7.354], [3.488, 5.428, 0.477], [9.805, 2.31, 2.001], [1.846, 4.315, 5.858], [9.885, 8.405, 2.47], [4.281, 0.676, 0.689], [2.363, 7.609, 8.948], [6.57, 10.972, 3.196], [2.324, 6.988, 5.229], [5.521, 2.331, 3.275], [6.847, 4.723, 7.912], [2.337, 9.847, 1.199], [7.879, 2.108, 7.55], [10.409, 4.216, 5.894], [9.295, 10.254, 11.327], [3.639, 9.697, 9.903], [9.276, 1.897, 10.072], [11.177, 6.893, 7.922], [9.525, 5.126, 9.863], [2.162, 4.217, 2.904], [1.004, 9.019, 3.643], [1.174, 10.351, 8.593], [7.825, 10.914, 8.821], [7.195, 1.908, 0.94], [3.455, 9.514, 3.699], [9.914, 10.418, 4.478]]}}, "run_times": ["melt and quench on the learned potential PET-MAD-S 1.6 (with VASP's single points, to correct its pressure), 6 runs (100 atoms): 5,650 to 7,904 s each on 4 vCPUs (AMD EPYC).", "r²SCAN+rVV10 relaxation in VASP, 6 runs (100 atoms): 570 to 964 s each on 16 vCPUs (AMD EPYC).", "r²SCAN response to a field in VASP, 4 runs (100 atoms): 1,645 to 2,413 s each on 16 vCPUs (AMD EPYC, Intel Xeon).", "r²SCAN response to a field in VASP (again, by damped steps, as the Born charges had missed their sum rule) (100 atoms): 3,191 s on 16 vCPUs (AMD EPYC).", "r²SCAN+rVV10 force constants in VASP, 4 runs (100 atoms): 1,135 to 1,813 s each on 16 vCPUs (AMD EPYC, Intel Xeon).", "r²SCAN+rVV10 elastic constants in VASP, 6 runs (100 atoms): 1,162 to 1,896 s each on 16 vCPUs (AMD EPYC, Intel Xeon).", "HSE06 levels in VASP, 4 runs (100 atoms): 289 to 446 s each on 16 vCPUs (AMD EPYC).", "r²SCAN optical spectrum in VASP, 4 runs (100 atoms): 803 to 1,506 s each on 16 vCPUs (AMD EPYC)."]}